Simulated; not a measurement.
{"formula": "ZnV3O8", "space_group": "P2_1/m", "property": "a calculation that gave no result", "of": {"calculation": "magnetocrystalline anisotropy", "settings": {"functional": "r2SCAN", "self-consistent": false}}, "method": {"name": "magnetocrystalline anisotropy, for the crystal as relaxed in r²SCAN+U (U = 1 eV on V)", "program": "dft"}, "notes": ["The remaining notes are on the crystal's structure and ground state.", "r²SCAN+U can choose the wrong magnetic order, or give one to a crystal that really has none.", "A U can give moments to a compound with one d electron that really has none, as it does the metal SrVO₃, and VO₂, whose ions really pair."], "caution": "The crystal's structure or ground state is in some doubt; see the notes after the results.", "structure": {"cell": {"a": 6.875, "b": 3.551, "c": 12.477, "beta": 94.11}, "sites": [["Zn", "2e", 0.0346, -0.25, 0.3085], ["V", "2e", 0.3117, 0.25, 0.5059], ["V", "2e", 0.6168, 0.25, 0.8746], ["V", "2e", 0.7444, 0.25, 0.1204], ["O", "2e", 0.1393, 0.25, 0.405], ["O", "2e", 0.2072, 0.25, 0.6204], ["O", "2e", 0.3307, 0.25, 0.8511], ["O", "2e", 0.4585, 0.25, 0.0939], ["O", "2e", 0.6061, 0.25, 0.5047], ["O", "2e", 0.7228, 0.25, 0.7616], ["O", "2e", 0.8114, 0.25, 0.9935], ["O", "2e", 0.9381, 0.25, 0.2096]], "relaxed_in": "r²SCAN+U (U = 1 eV on V)", "starting_structure": "a calculated one from the Open Quantum Materials Database"}, "ground_state": {"method": "r²SCAN+U", "program": "dft", "energy_above_hull_meV_per_atom": 37, "magnetic_order": "ferromagnetic", "kind_of_order_is_decided_in_this_method": false}, "notes_on_the_results": {"notes": ["The anisotropy is not settled, since second variation couldn't be solved, and self-consistent runs alone aren't made for an order of so low a symmetry. The finest k-mesh has 56 points, with a smearing of 0.05 eV.", "The remaining notes are on the crystal's structure and ground state.", "The crystal's relaxation moved far from the starting structure.", "The crystal lies 37 meV per atom above another structure of this formula, a measured one (COD 1525827) in space group Iba2.", "The magnetic order is undecided, since the lowest states are too close to rank with confidence."]}, "run_times": {"this_calculation": ["r²SCAN single point with force-theorem magnetic anisotropy, stopped by an error (24 atoms, 56 k-points, spin-polarised): 55 s on 16 vCPUs (AMD EPYC).", "r²SCAN single point (24 atoms, 56 k-points, spin-polarised): 32 s on 16 vCPUs (AMD EPYC).", "pymatgen, Ewald sums of magnetic dipoles: 1 s on 4 vCPUs (AMD EPYC).", "Together these used 23 vCPU-minutes."]}}